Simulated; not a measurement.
{"formula": "C16H14ClNO4", "space_group": "P-1", "property": "effective masses", "method": {"name": "r²SCAN+rVV10 without spin–orbit coupling or phonons, as the bare bands' conductivity masses, averaged over each edge's carriers at 300 K", "program": "The DFT code and BoltzTraP2 26.3.1"}, "notes": ["A carrier's mass is the harmonic mean over directions.", "The distance to the next band is the least at one k-point, among the states within 0.1 eV of the edge.", "A density-of-states mass gives the effective density of states at 300 K, and can lie under the conductivity mass where a band isn't parabolic.", "Values are capped at 50 mₑ. A heavier mass is only rough, and the interpolation's noise can make it far too light.", "Coordinates of k are in the reciprocal axes of the conventional cell."], "caution": "Some of these results are doubtful; see the notes after them.", "values": {"electron_mass_mₑ": 7.7, "electron_masses_by_direction_mₑ": {"along b": 2.9, "at 24° from [111]": 38, "at 10° from [10−1]": "over 50"}, "electron_density_of_states_mass_mₑ": 8.2, "effective_density_of_conduction_states_at_300_K_per_cm3": 5.9e+20, "conduction_bottom_at": "zone-boundary point k = (0, 0, 0.5)", "distance_to_the_next_conduction_band_eV": 0.22, "hole_mass_mₑ": 17, "hole_masses_by_direction_mₑ": {"at 29° from [011]": 8.7, "at 17° from [11−1]": 19, "at 20° from [1−11]": "over 50"}, "hole_density_of_states_mass_mₑ": 12, "effective_density_of_valence_states_at_300_K_per_cm3": 1e+21, "valence_top_at": "zone-boundary point k = (0, 0.5, 0)", "distance_to_the_next_valence_band_eV": 0.0}, "structure": {"cell": {"a": 8.024, "b": 8.091, "c": 12.251, "alpha": 98.21, "beta": 91.44, "gamma": 117.36}, "sites": [["C", "2i", 0.0105, 0.2006, 0.4684], ["C", "2i", 0.0168, 0.8802, 0.652], ["C", "2i", 0.0998, 0.6454, 0.3817], ["C", "2i", 0.1272, 0.7383, 0.4907], ["C", "2i", 0.163, 0.8428, 0.903], ["C", "2i", 0.1645, 0.9071, 0.7206], ["C", "2i", 0.214, 0.7476, 0.081], ["C", "2i", 0.2249, 0.9072, 0.0246], ["C", "2i", 0.2253, 0.5813, 0.3436], ["C", "2i", 0.2445, 0.1729, 0.8734], ["C", "2i", 0.2824, 0.7681, 0.5615], ["C", "2i", 0.3131, 0.8623, 0.678], ["C", "2i", 0.335, 0.2981, 0.79], ["C", "2i", 0.3792, 0.6116, 0.4141], ["C", "2i", 0.4085, 0.7056, 0.5224], ["C", "2i", 0.411, 0.5064, 0.8365], ["H", "2i", 0.021, 0.3791, 0.6725], ["H", "2i", 0.0696, 0.6342, 0.0747], ["H", "2i", 0.1363, 0.9659, 0.0604], ["H", "2i", 0.2004, 0.5068, 0.2591], ["H", "2i", 0.2338, 0.2552, 0.7169], ["H", "2i", 0.2659, 0.8025, 0.1684], ["H", "2i", 0.2997, 0.6857, 0.0442], ["H", "2i", 0.2981, 0.536, 0.8646], ["H", "2i", 0.3672, 0.0274, 0.0364], ["H", "2i", 0.4466, 0.2656, 0.7612], ["H", "2i", 0.4739, 0.5921, 0.773], ["H", "2i", 0.4775, 0.5619, 0.3854], ["H", "2i", 0.4711, 0.2686, 0.4229], ["H", "2i", 0.4812, 0.4478, 0.094], ["O", "2i", 0.0992, 0.6795, 0.8568], ["O", "2i", 0.1449, 0.2194, 0.5276], ["O", "2i", 0.2253, 0.2289, 0.9667], ["O", "2i", 0.4544, 0.9043, 0.739], ["N", "2i", 0.1861, 0.9784, 0.8354], ["Cl", "2i", 0.1547, 0.0686, 0.3]], "relaxed_in": "r²SCAN+rVV10", "starting_structure": "a measured one from the Crystallography Open Database"}, "ground_state": {"method": "r²SCAN+rVV10", "program": "dft", "energy_above_hull_meV_per_atom": 256, "magnetic_order": "none"}, "notes_on_the_results": {"notes": ["Electrons, whose edge lies at the zone-boundary point k = (0, 0, 0.5): 2.89 mₑ along b, 37.8 at 24° from [111] and 63 at 10° from [10−1], with a harmonic mean of 7.71. Their density-of-states mass, with all bands and valleys, is 8.22 mₑ. At the edge's own wavevector, the next band lies 0.50 eV higher. Among the states within 0.1 eV of the edge, that vertical distance falls to about 0.22 eV.", "Holes, whose edge lies at the zone-boundary point k = (0, 0.5, 0): 8.74 mₑ at 29° from [011], 19.0 at 17° from [11−1] and 99 at 20° from [1−11], with a harmonic mean of 16.9. Their density-of-states mass, with all bands and valleys, is 12.0 mₑ. At the edge's own wavevector, the next band lies 0.08 eV lower. Among the states within 0.1 eV of the edge, that vertical distance falls to zero.", "HSE06 puts the valence top at zone-boundary point k = (0.5, 0, 0), so the holes' masses may differ from these.", "The remaining notes are on the crystal's structure and ground state.", "In our tests on crystals of molecules, so narrow a gap in r²SCAN+rVV10 was typically 25 to 40% narrower than HSE06's, which may itself be too narrow."], "on_the_method": {"known_error": "We have no test on crystals of molecules or on bands as narrow as its electrons' and holes', whose masses depend strongly on the functional, and whose real carriers often hop as small polarons."}}, "run_times": {"this_property": ["r²SCAN+rVV10 single point with band energies, 6 runs (72 atoms, 18 k-points): from 12 s (bands at 1 k-point) to 90 s (bands at 320 k-points) on 16 vCPUs, summing to 4.3 min.", "BoltzTraP2, band interpolation and Boltzmann transport (72 atoms, 8 bands, 345 irreducible k-points): 5 s on 4 vCPUs (AMD EPYC).", "Together these used 70 vCPU-minutes."]}}